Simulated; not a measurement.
{"formula": "BaSr2GaO4F", "space_group": "I4/mcm", "property": "surface energy and band edges", "of": {"face": "(1 1 2)", "termination": "half a plane of Ba2Sr2O2, with 2 O at 1.06 Å beneath it as cut"}, "method": {"name": "r²SCAN on a slab, with HSE06 for the band edges that are marked so", "program": "dft", "known_error": "In our tests on ten faces, ionisation energies were on average 0.4 eV off in HSE06 and 0.8 in r²SCAN, and up to 1.1 and 1.7 too low (MgO), and seven faces' affinities 0.3 and 0.4 eV off on average, and up to 0.9 and 1.2; the surface energy is untested."}, "notes": ["The cut leaves half of one plane on each side, and a face that ends in a whole plane can have very different values.", "The cut breaks 16.4 Sr–O (2.46 to 2.70 Å), 10.9 Ba–O (2.93 Å), 2.7 Ba–F (2.86 Å) and 2.7 Sr–F (2.57 Å) bonds per nm², for the two new faces together.", "The slab is bare and stoichiometric. A learned potential (PET-OMat) chose its cut and starting positions, from which r²SCAN relaxed it, with its middle held. A reconstruction may have been missed.", "The remaining notes are on the crystal's structure and ground state.", "The gap in r²SCAN is typically 20 to 30% too narrow, by our tests."], "structure": {"cell": {"a": 6.904, "c": 11.427}, "sites": [["Ba", "4a", 0, 0, 0.25], ["Sr", "8h", 0.1676, 0.6676, 0], ["Ga", "4b", 0, 0.5, 0.25], ["O", "16l", 0.1432, 0.6432, 0.3577], ["F", "4c", 0, 0, 0]], "relaxed_in": "r²SCAN", "starting_structure": "a calculated one from the Materials Cloud three-dimensional crystals database, as copied in the data set Massive Atomic Diversity", "slab": {"atoms": 90, "thickness_A": 18.6, "surface_cell": {"a": 7.51, "b": 9.76, "gamma": 90.0}}}, "values": {"surface_energy_J_per_m2": 1.04, "ionisation_energy_eV": 3.26, "electron_affinity_eV": -1.53, "ionisation_energy_hse06_eV": 3.95, "electron_affinity_hse06_eV": -1.79, "tensile_surface_stress_averaged_over_directions_N_per_m": 0.1, "outer_atoms_move_out_from_slab_middle_A": {"Ba": -0.28, "Sr": -0.19, "O": -0.15}}, "ground_state": {"method": "r²SCAN", "program": "dft", "energy_above_hull_meV_per_atom": 0, "magnetic_order": "none"}, "notes_on_the_results": {"notes": ["The slab's lowest empty level lies 2.1 eV below the crystal's conduction band. It isn't counted as a state of the face, since it is bound by under 0.7 eV, if at all, and so probably spreads into the vacuum.", "Another cut of this face gives 0.99 J/m²."]}, "run_times": {"this_property": ["The learned potential PET-OMat, first guess at the structure, which DFT may not use (18 atoms): 8 s on 4 vCPUs (Intel Xeon).", "The learned potential PET-OMat, screening and relaxations of candidate slabs, 3 runs (at most 128 atoms): from 2.2 min (1 face) to 5.3 min (12 faces) on 16 vCPUs, summing to 9.8 min.", "r²SCAN relaxation in a fixed cell, 10 runs (6 k-points, cell with vacuum): from 26 s (54 atoms, 6 steps) to 93 s (108 atoms, 5 steps) on 16 vCPUs (AMD EPYC), summing to 9.0 min.", "r²SCAN single point, 14 runs: from 13 s (36 atoms, 30 k-points) to 61 s (90 atoms, 9 k-points, cell with vacuum) on 16 vCPUs (AMD EPYC), summing to 7.9 min.", "r²SCAN single point, 4 runs: from 22 s (18 atoms, 42 k-points) to 67 s (54 atoms, 4 k-points, cell with vacuum) on 4 vCPUs (AMD EPYC), summing to 3.0 min.", "r²SCAN single point with band energies, 5 runs (cell with vacuum): from 90 s (90 atoms, 6 k-points, bands at 14 k-points) to 2.7 min (108 atoms, 6 k-points, bands at 17 k-points) on 16 vCPUs (AMD EPYC), summing to 10 min.", "r²SCAN single point with band energies (18 atoms, 3×3×3 k-mesh, bands at 1 k-point): 8 s on 4 vCPUs (AMD EPYC).", "HSE06 single point with band energies (18 atoms, 3×3×3 k-mesh, bands at 1 k-point): 26 s on 16 vCPUs (AMD EPYC).", "HSE06 single point (72 atoms, 2 k-points, cell with vacuum): 11 min on 32 vCPUs (AMD EPYC).", "HSE06 single point, 4 runs (54 atoms, 4 k-points, cell with vacuum): 35 to 87 min each on 16 vCPUs (AMD EPYC), summing to 3.9 h.", "Together these used 79 vCPU-hours.", "These runs were for 5 cuts of its faces together."]}}